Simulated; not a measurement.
{"formula": "MnS", "space_group": "Fm-3m", "property": "the elastic constants, and the bulk, shear and Young's moduli", "method": {"name": "small strains, starting from the crystal as relaxed in MS2", "program": "VASP 6.6.1", "run_in": "MS2", "as_run": ["VASP strained the relaxed crystal, in MS2."], "in_general": "The cell is strained slightly along each independent direction, its atoms are relaxed, and the elastic constants are read from the stresses, in the ground state's own method and magnetic order. The moduli are Hill's means for a dense polycrystal at 0 K. They say how a perfect crystal gives at first, and nothing of when it yields or breaks. Our DFT code, VASP or ABINIT gives the forces and stresses, and our own scripts fit the constants to them. Outside our DFT code they also relax the atoms, and they correct VASP's stress for its cutoff."}, "notes": ["VASP strained the relaxed crystal, in MS2."], "structure": {"cell": {"a": 5.147}, "sites": [["Mn", "4a", 0, 0, 0], ["S", "4b", 0.5, 0.5, 0.5]], "relaxed_in": "MS2", "starting_structure": "a measured one from the Crystallography Open Database"}, "values": {"bulk_modulus_in_GPa": 86, "shear_modulus_in_GPa": 47, "Young's_modulus_in_GPa": 119}, "notes_on_the_results": {"notes": ["Elastic constants in GPa (atoms relaxed under strains of about 1%, averaged over magnetic domains): C₁₁ = 158, C₁₂ = 50.4, C₄₄ = 42.9.", "A polycrystal, by Hill's mean: bulk modulus 86.1 GPa, shear modulus 46.9 GPa, Young's modulus 119 GPa, Poisson's ratio 0.27."]}, "run_times": {"this_calculation": ["The learned potential PET-OMat, finite-difference Hessian to precondition DFT's relaxation, 5 runs (4 atoms): 1 s each on 4 vCPUs (Intel Xeon), summing to 5 s.", "VASP, MS2 relaxation in a fixed cell for the elastic constants, 5 runs (4 atoms, 256 k-points, spin-polarised, 1 step): 1.9 to 4.2 min each on 16 vCPUs (AMD EPYC), summing to 16 min.", "Together these used 4.4 vCPU-hours."]}}